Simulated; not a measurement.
{"formula": "Sc2TaRu5Si2", "space_group": "P4/mbm", "property": "orbital make-up of the electronic states", "method": {"name": "r²SCAN, with Löwdin's projections of the states", "program": "our DFT code", "known_error": "In our tests on 61 crystals, our DFT code and VASP agreed within 0.05 eV on a centre and 1 point on a share nine times in ten, but another choice of orbitals often changes a share by 10 to 60% of itself, and typically moves a centre by 0.1 eV, or by 0.3 for an early metal's d and 0.7 for a metal's p."}, "notes": ["Our DFT code projects the states on free atoms' orbitals, made orthogonal by Löwdin's method, and our own script averages over energy, so counts and shares are approximate.", "A shell's centre is the mean energy of the middle 80% of its filled states, over all its element's atoms, and its marks are the means around their 10% and 90% points. Its count includes its share of the bonds, so a formally empty shell has one too.", "Energies are from the Fermi level, and states are counted down to −12 eV, or −17 for Sc 3d, Ta 5d and Si 3p. A shell may have gaps between its marks, so its centre is a mean and needn't be a level. Weight in a distant band can pull a mark far out, and the centre too.", "Densities of states are of both spins, and are converged to about 5%, except beside narrow peaks and in dips. Those at the Fermi level are averaged over about 0.1 eV, so beside a steep edge they take in its tail.", "The rest of the states lies in shells that aren't named, such as most elements' outer s, or in no orbital, as between the atoms. Most metals' empty p shells aren't projected on, so their neighbours' counts and shares take in part of that weight.", "The d shell of Sc is wide enough to take in part of the neighbours' states, so its weight in the filled states and at the Fermi level can be too high.", "These states are calculated without spin–orbit coupling, which would split Ta 5d."], "structure": {"cell": {"a": 9.799, "c": 3.176}, "sites": [["Sc", "4g", 0.1727, 0.6727, 0], ["Ta", "2a", 0, 0, 0], ["Ru", "2c", 0, 0.5, 0.5], ["Ru", "8j", 0.0692, 0.2071, 0.5], ["Si", "4g", 0.3731, 0.8731, 0]], "relaxed_in": "r²SCAN", "starting_structure": "a calculated one from the Alexandria database"}, "values": {"filled_shells": {"Sc 3d": {"electrons_per_atom": 1.7, "centre_eV": -1.95, "lower_mark_eV": -4.9, "upper_mark_eV": -0.4}, "Ta 5d": {"electrons_per_atom": 3.7, "centre_eV": -2.76, "lower_mark_eV": -4.6, "upper_mark_eV": -0.9}, "Ru 4d": {"electrons_per_atom": 7.5, "centre_eV": -2.44, "lower_mark_eV": -4.8, "upper_mark_eV": -0.7}, "Si 3p": {"electrons_per_atom": 2.7, "centre_eV": -4.2, "lower_mark_eV": -6.0, "upper_mark_eV": -1.3}}, "states_at_the_fermi_level_per_eV_per_atom": 0.42, "mean_states_per_eV_per_atom_in_ranges_from_the_fermi_level": {"−1.5 to 0 eV": 1.0, "−0.3 to 0 eV": 0.7, "0 to 0.3 eV": 0.22, "0 to 1.5 eV": 0.28}, "shares_at_the_fermi_level_percent": {"Ru 4d": 53, "Sc 3d": 15, "Si 3p": 9, "Ta 5d": 6, "the rest": 17}, "states_at_the_fermi_level_per_eV_per_atom_of_its_element": {"Sc 3d": 0.3, "Ta 5d": 0.23, "Ru 4d": 0.44, "Si 3p": 0.19}}, "ground_state": {"method": "r²SCAN", "program": "our DFT code", "energy_above_hull_meV_per_atom": 0, "magnetic_order": "none"}, "notes_on_the_results": {"notes": ["Within 1.5 eV of the Fermi level the density of states, per eV and atom and averaged over about 0.1 eV, is highest (1.33) at −1.35 eV. Within 1.5 eV of the Fermi level it is lowest (0.055) at +0.60 eV."]}, "run_times": {"this_property": ["Our DFT code, r²SCAN single point with density of states (20 atoms, 176 k-points, 1,029-point k-mesh for the density of states): 39 s on 16 vCPUs (AMD EPYC)."]}}